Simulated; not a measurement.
{"formula": "C9H13Cl2N3O", "space_group": "P-1", "property": "band gap", "method": {"name": "HSE06, without phonons or spin–orbit coupling, but for the values that name the coupling", "program": "dft", "known_error": ""}, "notes": ["HSE06's band edges were sought on its k-mesh, at points where the ground state's bands lie at or near their edges, and where its own levels pointed to a narrower gap. So a place that symmetry doesn't fix is usually taken from those bands, and is only rough.", "Coordinates of k are in the reciprocal axes of the conventional cell."], "structure": {"cell": {"a": 6.871, "b": 8.851, "c": 9.906, "alpha": 70.12, "beta": 89.28, "gamma": 70.41}, "sites": [["C", "2i", 0.0309, 0.1757, 0.4993], ["C", "2i", 0.0567, 0.1827, 0.7407], ["C", "2i", 0.1018, 0.6528, 0.3095], ["C", "2i", 0.1191, 0.6639, 0.5513], ["C", "2i", 0.1188, 0.0988, 0.6445], ["C", "2i", 0.1884, 0.5741, 0.4562], ["C", "2i", 0.319, 0.4117, 0.2588], ["C", "2i", 0.34, 0.4077, 0.5007], ["C", "2i", 0.4021, 0.3262, 0.4032], ["H", "2i", -0.0356, 0.7842, 0.8654], ["H", "2i", 0.0892, 0.1073, 0.4264], ["H", "2i", 0.1249, 0.6296, 0.107], ["H", "2i", 0.1706, 0.6164, 0.8938], ["H", "2i", 0.1854, 0.6011, 0.6635], ["H", "2i", 0.19, 0.1978, 0.9141], ["H", "2i", 0.2391, 0.9729, 0.68], ["H", "2i", 0.2262, 0.8601, 0.9275], ["H", "2i", 0.3254, 0.9222, 0.0465], ["H", "2i", 0.3636, 0.3592, 0.1741], ["H", "2i", 0.4055, 0.3437, 0.6133], ["H", "2i", 0.421, 0.9451, 0.8848], ["H", "2i", 0.5147, 0.197, 0.4377], ["O", "2i", 0.1056, 0.7218, 0.916], ["N", "2i", 0.1303, 0.1172, 0.8873], ["N", "2i", 0.1749, 0.568, 0.2169], ["N", "2i", 0.2864, 0.9503, 0.9375], ["Cl", "2i", 0.3361, 0.0067, 0.232], ["Cl", "2i", 0.3487, 0.3747, 0.9033]], "relaxed_in": "r²SCAN+rVV10", "starting_structure": "a measured one from the Crystallography Open Database"}, "values": {"band_gap_eV": 2.8, "gap_type": "indirect", "valence_top_at": "zone-boundary point k = (0, 0, 0.5)", "conduction_bottom_at": "zone-boundary point k = (0.5, 0.5, 0.5)", "least_direct_gap_eV": 2.95, "least_direct_gap_at": "near k = (0.2, 0.41, −0.31)", "band_gap_with_spin_orbit_eV": 2.8}, "ground_state": {"method": "r²SCAN+rVV10", "program": "dft", "energy_above_hull_meV_per_atom": 202, "band_gap_eV": 2.06, "magnetic_order": "none"}, "notes_on_the_results": {"notes": ["Spin–orbit coupling doesn't change the gap in r²SCAN on this structure, and so is taken not to change HSE06's."]}, "run_times": {"this_property": ["HSE06 single point with band energies (56 atoms, 24 k-points, bands at 5 k-points): 29 s on 32 vCPUs (AMD EPYC).", "r²SCAN single point, 2 runs (56 atoms): 7 s (24 k-points) and 16 s (80 k-points) on 16 vCPUs (AMD EPYC).", "r²SCAN single point with band energies, 3 runs (56 atoms, 24 k-points): from 10 s (bands at 15 k-points) to 24 s (bands at 106 k-points) on 16 vCPUs (AMD EPYC), summing to 47 s.", "r²SCAN+SOC single point with band energies (56 atoms, 24 k-points, with a search for the band edges over many further k-points): 20 s on 16 vCPUs (AMD EPYC).", "Together these used 39 vCPU-minutes.", "Of these, the runs added for a study of the band edges with spin–orbit coupling (methods run: r²SCAN, r²SCAN+SOC) used 24 vCPU-minutes.", "A calculation may also rest on runs that weren't added for it."]}}